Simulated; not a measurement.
{"formula": "VS2", "space_group": "P-3m1", "property": "optical response and colour of a metal", "method": {"name": "r²SCAN+rVV10", "program": "dft", "known_error": "In our tests on 21 metals, its reflectance near 633 nm missed the measured one by 4 percentage points in the median, but by 19 to 28 in copper, TiN and AuAl₂, and in an earlier test by 38 in VN."}, "notes": ["The spectrum is that of independent particles, without local fields or spin–orbit coupling. The free electrons' damping isn't calculated, but taken as 0.1 eV. The transitions between bands are smeared by 0.1 eV, and their lifetimes, which would smooth peaks and dips, are left out.", "A reflectance is a flat surface's at normal incidence, and the colour is that of its mirror reflection in daylight. They and ε are means over polarisations. The film is free-standing and has that mean ε, and the sunlight is AM1.5G. The sphere is far smaller than the wavelength, and a value for a range is a mean over photon energy. The dip is the lowest clear local minimum from 390 to 750 nm, and its place is only rough.", "These are the figures of the magnetic order that is given, and can change much with that order. The plasma energy and colour can be far off if the moments are false. Local fields would change ε most for light polarised perpendicular to its layers.", "The remaining notes are on the crystal's structure and ground state.", "A real form can lie above another if it is made at high pressure or temperature. DFT can also misrank two forms, as r²SCAN puts rutile above anatase, and hcp Co above bcc.", "r²SCAN+rVV10 can give a metal moments that are too large, or that the real one lacks, and can choose the wrong order."], "caution": "Some of these results are doubtful; see the notes after them.", "structure": {"cell": {"a": 3.257, "c": 5.746}, "sites": [["V", "1a", 0, 0, 0], ["S", "2d", "1/3", "2/3", 0.2472]], "relaxed_in": "r²SCAN+rVV10", "starting_structure": "a calculated one from the Materials Project"}, "values": {"unscreened_plasma_energy_of_free_electrons_eV": null, "polarisation_of_plasmon_and_onset": "none, as they are those of the mean ε", "lowest_plasmon_eV": null, "interband_onset_eV": null, "reflectance_percent": {"450 nm": 32, "550 nm": 44, "633 nm": 42, "650 nm": 42}, "permittivity_at_633_nm": {"ε1": 6.2, "ε2": 14}, "dip_in_reflectance": {"wavelength_nm": 410, "reflectance_percent": 27}, "interband_ε2": {"0.5 eV": 33, "0.75 eV": 27, "1 eV": 30, "1.25 eV": 19, "1.5 eV": 10, "2 eV": 14, "3 eV": 5.5, "5 eV": 9.9}, "colour_CIELAB": {"L*": 71, "a*": -6, "b*": 12, "C*": 13}, "sunlight_absorbed_by_an_opaque_piece_percent": 57, "daylight_through_a_10_nm_film_percent": 36, "width_of_hyperbolic_range_eV": 0.0, "absorption_of_a_small_sphere_in_water_um2_per_um3": {"400 to 700 nm": 16, "700 to 1350 nm": 5.6}, "mean_interband_ε2_from_800_to_2500_nm": 23}, "ground_state": {"method": "r²SCAN+rVV10", "program": "dft", "energy_above_hull_meV_per_atom": 27, "magnetic_order": "ferromagnetic", "kind_of_order_is_decided_in_this_method": false}, "notes_on_the_results": {"notes": ["In this method it is a semimetal, whose few free carriers depend on how the Fermi level is smeared. Their plasma energy comes out about 0.5 eV (0.6 across c and 0.3 along c), which is too rough to count as a value, and the plasmon gets none either.", "Up to 8 eV, the mean ε₂ of the transitions between bands has local peaks of 36 at 0.4 eV, 14 at 2.0 eV and 12 at 3.9 eV. It is already over 1 at 0.3 eV, the lowest energy that is looked at, so no onset is given.", "At 633 nm, by axis, ε is 4.6 + 17i across c and 9.2 + 6.6i along c. Depending on the polarisation, it reflects 47% across c and 32% along c, a contrast of 16 points by the unrounded values.", "Between 0.5 and 5 eV, a small sphere of it in water absorbs with its most prominent peak at 2.72 eV, where its cross-section for each volume is 24 μm² per μm³ and ε is 0.37 + 7.3i for the polarisation that absorbs most. By 5 eV that cross-section has risen further, to 52. The sphere's plasmon needs ε₁ near −3.5 and a small ε₂.", "From 6.02 eV to 7.06 eV, ε₁ is negative for one polarisation and positive for another, and that is the widest of several such stretches. But to count as hyperbolic it has to be larger in size than ε₂ in both, and no such range is 0.05 eV wide. Within that stretch it comes nearest at 6.84 eV, where ε is −1.4 + 3.1i across c and 0.77 + 4.7i along c.", "The remaining notes are on the crystal's structure and ground state.", "Another structure of this formula, one from the Materials Project in space group P6_3/mmc, lies 13 meV per atom below the crystal.", "The magnetic order is undecided, since the lowest states are too close to rank with confidence.", "The V ions lie on a symmetry axis and, by a rough count from the net moment, may have their d level partly filled, and no run started from a Jahn–Teller distortion that alternates from ion to ion. So r²SCAN+rVV10 could have missed a gap that needs such a distortion, or an order of the orbitals or charges.", "The ground state's bands, in r²SCAN+rVV10, touch or overlap only slightly, and that functional can close a real gap."]}, "run_times": {"this_property": ["r²SCAN+rVV10 single point with independent-particle optics (3 atoms, 4,800 k-points, 22 empty bands, spin-polarised): 3.0 min on 16 vCPUs (Intel Xeon)."]}}